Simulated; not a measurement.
{"material": "amorphous SiO₂/largely crystalline HfO₂ with an oxide layer of 75% Gd and 25% Mg", "family": "dipole layers between amorphous silica and largely crystalline hafnia", "design": {"dopant": "Gd", "codopant": "Mg", "share": 25}, "added_cations_1e14_per_cm2": {"Gd": 5.44, "Mg": 1.81}, "method": "Learned potentials made this structure. NEP89 quenched the two films, and PET-MAD relaxed them, and then, with every mass set to 25 u, melted the middle of the stack at 5000 K, held it at 3200 K for 4.5 ps, cooled it to 1400 K in 9 ps and then to 100 K, and relaxed it. r²SCAN in VASP at 420 eV (PAW, Γ point, dipole correction) then relaxed it for up to 12 steps, towards 0.12 eV/Å. Atoms tagged 0 stayed where the potentials put them, and those tagged 2 moved as one body. A threshold shift is the vacuum step of a blank, which is the same stack with a layer of HfO₂, less this stack's. The learned potential is poor for open 4f shells, so it melted Y in place of Gd, and only the DFT relaxation tells the two apart. There Gd is trivalent, with its 4f electrons held in the core, so their levels are left out of the gap. Our DFT code has no PAW file of Eu, Gd or Yb with 4f in the core, so VASP calculated these cells. The undoped ones are our DFT code's.", "check_against_measurements": "This method missed its check: for six elements, differences between mean shifts were 0.32 V off, where 0.25 was allowed and predicting no change gives 0.44. That supports a large change's direction, and not its size. The other quantities are unchecked. Measured with Gd alone, in other stacks: about −0.35 V from a cap of unknown dose, though +0.11 V without the gate's silicon overlayer (Caraveo-Frescas et al., Applied Physics Letters, 2012).", "limits": "There is no silicon channel, gate metal or fixed charge, and the layer was put at the interface by hand. The potentials have no explicit long-range electrostatics. PET-MAD's energies favour large dipoles more than r²SCAN's do, so it probably exaggerates differences between layers. The slab's free faces can set its gap. The melt's height is fixed by an assumed volume for each oxide, which the added thickness mostly repeats.", "note": "This is one small glass. Its step scatters from glass to glass by 0.6 to 1.2 V, depending on the layer, so only the mean of many is a prediction. A state's shares are of its weight inside VASP's PAW spheres, and another division would give other shares.", "zero_of_the_shifts": "The blank only adds HfO₂ to HfO₂, which should shift nothing, yet its vacuum step lies 0.26 ± 0.05 V from that of the stack with no layer, for an unknown cause. So the zero of these shifts is unsure by about that much, and those from the blank were mostly more negative than the measured ones.", "threshold_shift_of_all_cells_V": {"mean": -0.456, "standard_error": 0.075, "cells": 126, "mean_from_the_stack_with_no_layer": -0.186}, "r2SCAN": {"vacuum_step_hafnia_less_silica_eV": 0.181, "slab_gap_eV": 3.651, "highest_filled_state_shares": {"O": 0.94, "Si": 0.0, "Hf": 0.06, "Gd": 0.0, "Mg": 0.0}, "lowest_empty_state_shares": {"O": 0.27, "Si": 0.06, "Hf": 0.28, "Gd": 0.37, "Mg": 0.03}, "threshold_shift_V": -2.01, "largest_force_left_eV_per_angstrom": 0.104, "dopants": {"Gd": {"effective_coordination_number": 5.42, "oxygen_bond_angstrom": 2.294, "share_of_its_oxygens_on_Si": 0.63, "share_of_its_oxygens_on_Hf": 0.57}, "Mg": {"effective_coordination_number": 4.01, "oxygen_bond_angstrom": 2.007, "share_of_its_oxygens_on_Si": 0.86, "share_of_its_oxygens_on_Hf": 0.29}}, "Si_O_Si_bridges": 37, "oxygens_on_one_Si": 22, "O_O_bonds": 0}, "structure_from_the_learned_potentials": {"cell_angstrom": [10.5, 10.5, 29.0], "elements": "O O Si O O Si O O O O Si Si O Si O O Si Si Si O Si O O O Si Si O O O O Si Si O O O O Si O O O O O Si O Si Si O Si O O O O Si O O O O O O O O Si O Si Si Si O O Si O O O O O Hf O O O O O O Hf Hf Hf Hf O Hf Hf O O O O O O O Hf O Hf O O O O O O Hf O Hf Hf O O Hf O Hf O O O O O Hf Hf Hf O O Hf O O O Hf O O O Hf Hf O O Hf O O O O Hf Hf O O O O Gd O Gd Mg O Gd O O O O O O Gd Mg O Gd Gd", "tags": "1001110011011110011100101001010001101000000101000011000101100111111101012112212121111221111122222121122112221122212211111111222211122122121122221111111111111111111", "positions_angstrom": [[9.228, 3.961, 12.148], [4.109, 6.675, 7.441], [1.584, 4.051, 7.964], [5.67, 2.781, 15.507], [7.004, 5.029, 11.139], [1.91, 2.724, 10.74], [2.352, 7.379, 5.687], [8.678, 5.124, 7.581], [2.853, 1.629, 10.037], [8.671, 3.484, 9.635], [1.629, 8.667, 6.408], [8.074, 3.81, 11.092], [0.465, 7.515, 19.266], [1.891, 8.757, 9.608], [6.945, 10.062, 12.519], [1.655, 8.47, 8.034], [7.398, 9.168, 8.497], [5.539, 2.626, 18.894], [8.149, 9.497, 11.567], [4.75, 1.916, 12.591], [3.836, 0.393, 6.266], [2.869, 3.189, 7.496], [6.835, 8.008, 18.827], [0.127, 3.354, 7.8], [1.411, 6.332, 14.427], [7.943, 5.652, 6.217], [7.91, 9.407, 5.397], [0.732, 9.822, 10.107], [6.96, 10.434, 7.577], [1.817, 7.425, 10.459], [5.672, 6.67, 7.86], [6.789, 10.482, 5.956], [5.194, 10.15, 5.716], [3.319, 9.55, 9.826], [8.433, 7.986, 12.017], [5.534, 3.272, 6.622], [1.316, 1.588, 15.382], [0.074, 8.82, 5.92], [6.182, 8.06, 8.556], [6.534, 6.389, 6.529], [7.602, 4.289, 5.345], [2.514, 9.981, 6.014], [3.943, 3.288, 6.266], [5.294, 0.799, 10.248], [9.007, 8.393, 6.123], [5.998, 9.531, 13.764], [3.984, 0.674, 7.871], [2.973, 6.073, 6.435], [8.116, 2.613, 7.247], [3.692, 1.853, 5.512], [0.57, 1.83, 11.11], [1.71, 4.04, 9.672], [9.042, 3.619, 8.095], [3.614, 4.779, 5.612], [7.008, 1.477, 5.312], [4.406, 5.784, 11.116], [8.846, 6.849, 5.57], [2.47, 3.468, 12.036], [7.209, 2.4, 11.562], [8.65, 8.45, 7.721], [5.913, 5.393, 8.829], [3.886, 0.52, 9.461], [1.56, 10.34, 12.629], [0.527, 0.217, 11.423], [5.595, 2.085, 11.216], [5.556, 4.976, 10.364], [0.313, 2.487, 14.449], [5.153, 3.388, 10.347], [7.038, 2.917, 6.081], [7.818, 9.62, 9.992], [1.665, 5.462, 7.186], [5.745, 0.254, 14.773], [0.486, 6.085, 23.682], [1.471, 10.472, 19.16], [3.323, 4.246, 19.425], [8.127, 7.826, 21.673], [5.406, 0.831, 21.868], [0.661, 5.715, 15.724], [8.171, 2.575, 23.628], [2.696, 5.526, 13.814], [0.481, 2.585, 23.687], [6.752, 1.231, 16.172], [8.799, 7.852, 19.452], [7.197, 7.626, 16.727], [0.986, 6.317, 17.728], [0.479, 9.588, 23.688], [6.879, 4.326, 23.255], [4.768, 7.646, 18.849], [9.2, 8.05, 17.388], [0.798, 0.046, 15.538], [5.245, 5.242, 14.818], [8.983, 5.985, 20.075], [8.127, 4.324, 21.67], [8.171, 9.572, 23.634], [5.406, 4.331, 21.865], [1.629, 7.836, 23.259], [0.156, 0.833, 21.871], [2.052, 8.744, 19.761], [2.876, 7.842, 21.672], [2.462, 5.166, 17.906], [4.359, 2.503, 20.01], [8.126, 0.823, 21.675], [5.406, 7.834, 21.867], [6.904, 2.984, 19.692], [9.374, 9.954, 16.354], [0.154, 7.836, 21.872], [4.291, 2.582, 22.154], [6.877, 7.827, 23.258], [5.994, 1.239, 18.124], [1.074, 2.299, 16.85], [1.627, 0.836, 23.262], [8.176, 6.07, 23.628], [9.542, 2.58, 22.157], [1.754, 3.086, 19.522], [5.73, 2.579, 23.682], [2.922, 9.587, 23.633], [4.268, 6.076, 19.967], [9.498, 0.704, 17.865], [8.37, 4.324, 19.1], [8.864, 7.125, 13.748], [0.652, 1.701, 18.82], [4.457, 9.127, 13.369], [9.634, 8.653, 14.628], [6.782, 4.474, 15.973], [2.877, 4.334, 21.669], [2.927, 6.086, 23.623], [2.924, 2.589, 23.631], [9.544, 6.08, 22.156], [7.968, 3.131, 17.219], [2.742, 7.789, 18.179], [10.12, 4.83, 18.021], [9.54, 9.583, 22.16], [6.876, 0.826, 23.26], [4.119, 9.187, 19.908], [5.733, 6.08, 23.679], [4.294, 6.083, 22.151], [7.281, 5.612, 17.71], [0.156, 4.331, 21.871], [9.49, 2.537, 19.842], [9.233, 9.647, 20.081], [1.632, 4.334, 23.257], [4.29, 9.583, 22.158], [5.729, 9.579, 23.686], [2.877, 0.84, 21.676], [2.094, 7.76, 14.823], [0.27, 6.486, 13.268], [4.033, 3.476, 14.086], [8.526, 0.95, 15.211], [4.37, 7.213, 14.739], [0.982, 9.209, 14.135], [7.366, 9.717, 16.703], [7.956, 0.906, 19.468], [4.906, 3.826, 18.021], [7.982, 6.246, 15.335], [5.155, 7.531, 16.79], [2.808, 1.669, 14.74], [6.617, 8.163, 14.442], [8.178, 3.725, 14.706], [9.89, 3.766, 16.106], [3.498, 0.424, 13.265], [9.443, 0.014, 11.94], [8.926, 2.169, 13.356], [2.312, 5.652, 11.463]]}, "structure_after_r2SCAN": {"cell_angstrom": [10.5, 10.5, 29.0], "elements": "O O Si O O Si O O O O Si Si O Si O O Si Si Si O Si O O O Si Si O O O O Si Si O O O O Si O O O O O Si O Si Si O Si O O O O Si O O O O O O O O Si O Si Si Si O O Si O O O O O Hf O O O O O O Hf Hf Hf Hf O Hf Hf O O O O O O O Hf O Hf O O O O O O Hf O Hf Hf O O Hf O Hf O O O O O Hf Hf Hf O O Hf O O O Hf O O O Hf Hf O O Hf O O O O Hf Hf O O O O Gd O Gd Mg O Gd O O O O O O Gd Mg O Gd Gd", "tags": "1001110011011110011100101001010001101000000101000011000101100111111101012112212121111221111122222121122112221122212211111111222211122122121122221111111111111111111", "positions_angstrom": [[9.28, 4.062, 12.098], [4.109, 6.675, 7.441], [1.584, 4.051, 7.964], [5.832, 2.75, 15.358], [6.992, 5.053, 11.146], [1.97, 2.711, 10.731], [2.352, 7.379, 5.687], [8.678, 5.124, 7.581], [2.902, 1.602, 10.042], [8.671, 3.519, 9.626], [1.629, 8.667, 6.408], [8.093, 3.864, 11.086], [0.572, 7.575, 19.139], [1.942, 8.768, 9.594], [7.059, 10.061, 12.454], [1.655, 8.47, 8.034], [7.398, 9.168, 8.497], [5.622, 2.684, 18.718], [8.255, 9.472, 11.518], [4.828, 1.848, 12.532], [3.836, 0.393, 6.266], [2.869, 3.189, 7.496], [6.953, 8.015, 18.706], [0.127, 3.354, 7.8], [1.485, 6.362, 14.381], [7.943, 5.652, 6.217], [7.91, 9.407, 5.397], [0.81, 9.87, 10.044], [6.96, 10.434, 7.577], [1.839, 7.448, 10.448], [5.672, 6.67, 7.86], [6.789, 10.482, 5.956], [5.194, 10.15, 5.716], [3.389, 9.524, 9.8], [8.554, 7.954, 11.926], [5.534, 3.272, 6.622], [1.458, 1.541, 15.328], [0.074, 8.82, 5.92], [6.182, 8.06, 8.556], [6.534, 6.389, 6.529], [7.602, 4.289, 5.345], [2.514, 9.981, 6.014], [3.943, 3.288, 6.266], [5.372, 0.799, 10.18], [9.007, 8.393, 6.123], [6.116, 9.476, 13.666], [3.984, 0.674, 7.871], [2.973, 6.073, 6.435], [8.116, 2.613, 7.247], [3.692, 1.853, 5.512], [0.611, 1.842, 11.098], [1.734, 4.019, 9.658], [9.042, 3.619, 8.095], [3.614, 4.779, 5.612], [7.008, 1.477, 5.312], [4.383, 5.78, 11.098], [8.846, 6.849, 5.57], [2.54, 3.442, 12.02], [7.265, 2.427, 11.521], [8.65, 8.45, 7.721], [5.913, 5.393, 8.829], [3.938, 0.503, 9.459], [1.668, 10.331, 12.564], [0.617, 0.22, 11.386], [5.666, 2.073, 11.172], [5.549, 4.98, 10.367], [0.478, 2.446, 14.372], [5.184, 3.385, 10.336], [7.038, 2.917, 6.081], [7.877, 9.636, 9.958], [1.665, 5.462, 7.186], [5.792, 0.174, 14.69], [0.593, 6.14, 23.514], [1.622, 10.484, 18.978], [3.407, 4.279, 19.274], [8.233, 7.882, 21.505], [5.513, 0.886, 21.7], [0.696, 5.773, 15.654], [8.278, 2.63, 23.459], [2.76, 5.495, 13.835], [0.588, 2.64, 23.519], [6.829, 1.177, 16.041], [8.907, 7.902, 19.346], [7.325, 7.599, 16.644], [1.052, 6.349, 17.64], [0.586, 9.643, 23.52], [6.985, 4.381, 23.086], [4.88, 7.675, 18.721], [9.312, 8.066, 17.268], [0.882, 0.017, 15.459], [5.394, 5.214, 14.703], [9.107, 6.04, 19.94], [8.233, 4.379, 21.501], [8.277, 9.626, 23.465], [5.512, 4.386, 21.696], [1.735, 7.892, 23.091], [0.263, 0.888, 21.703], [2.18, 8.771, 19.61], [2.983, 7.897, 21.504], [2.527, 5.189, 17.777], [4.46, 2.569, 19.849], [8.233, 0.878, 21.507], [5.512, 7.889, 21.698], [6.977, 3.053, 19.527], [9.471, 9.955, 16.257], [0.26, 7.891, 21.704], [4.397, 2.637, 21.986], [6.984, 7.882, 23.09], [6.061, 1.284, 17.962], [1.245, 2.271, 16.783], [1.733, 0.891, 23.094], [8.282, 6.126, 23.46], [9.648, 2.635, 21.988], [1.854, 3.112, 19.4], [5.836, 2.634, 23.514], [3.029, 9.642, 23.464], [4.368, 6.104, 19.813], [9.643, 0.752, 17.712], [8.473, 4.369, 19.02], [8.947, 7.105, 13.674], [0.771, 1.704, 18.738], [4.592, 9.051, 13.238], [9.717, 8.633, 14.533], [6.908, 4.448, 15.877], [2.984, 4.389, 21.5], [3.034, 6.141, 23.455], [3.031, 2.644, 23.462], [9.65, 6.135, 21.988], [8.082, 3.145, 17.132], [2.864, 7.793, 18.046], [10.217, 4.87, 17.948], [9.646, 9.638, 21.991], [6.982, 0.881, 23.091], [4.234, 9.222, 19.751], [5.84, 6.135, 23.51], [4.401, 6.138, 21.982], [7.374, 5.619, 17.606], [0.262, 4.386, 21.702], [9.585, 2.581, 19.709], [9.356, 9.698, 19.927], [1.738, 4.388, 23.089], [4.396, 9.638, 21.989], [5.835, 9.634, 23.517], [2.983, 0.895, 21.507], [2.185, 7.788, 14.74], [0.394, 6.509, 13.169], [4.126, 3.448, 14.022], [8.605, 0.927, 15.096], [4.465, 7.171, 14.661], [1.051, 9.202, 14.05], [7.473, 9.716, 16.62], [8.034, 0.948, 19.298], [4.984, 3.866, 17.821], [8.107, 6.217, 15.254], [5.29, 7.536, 16.681], [2.955, 1.576, 14.703], [6.795, 8.132, 14.323], [8.312, 3.709, 14.608], [10.018, 3.741, 16.049], [3.654, 0.351, 13.259], [9.545, -0.021, 11.892], [9.092, 2.16, 13.259], [2.258, 5.658, 11.501]]}, "run_times": ["melt and quench of 2 cells with the learned potential PET-MAD, 64 runs (163 atoms): 2,871 to 4,697 s each on 4 vCPUs (AMD EPYC).", "r²SCAN relaxation in VASP, 126 runs (163 atoms): 988 to 4,144 s each on 16 vCPUs (AMD EPYC, Intel Xeon).", "HSE06 single point in VASP, 4 runs (163 atoms): 1,244 to 1,640 s each on 16 vCPUs (AMD EPYC, Intel Xeon)."]}